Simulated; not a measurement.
{"formula": "LiAuS", "space_group": "Fddd", "property": "spin–orbit splittings at the band edges", "method": {"name": "r²SCAN with spin–orbit coupling", "program": "dft", "known_error": "In our tests on 11 semiconductors with no atom heavier than tellurium, r²SCAN's split-off energies were typically 5% under the measured ones (in Carrier and Wei, arXiv:cond-mat/0403409), while its gaps are usually too narrow, and its spin splittings have had only one test against measurement (Sakano et al., arXiv:1205.3005)."}, "notes": ["The bands, and so the gap, were made self-consistent with spin–orbit coupling, with no atom moved.", "The crystal has an inversion, which with time reversal keeps every level twofold, so no band's spins are split.", "The remaining notes are on the crystal's structure and ground state.", "The gap in r²SCAN is typically 20 to 30% too narrow, by our tests.", "With spin–orbit coupling a gap in r²SCAN is usually too narrow, so it needn't be nearer the real one than the gap without."], "caution": "The crystal's structure or ground state is in some doubt; see the notes after the results.", "structure": {"origin_choice": 2, "cell": {"a": 9.052, "b": 8.986, "c": 11.246}, "sites": [["Li", "16g", 0.125, 0.125, 0.4767], ["Au", "16c", 0, 0, 0], ["S", "16f", 0.125, 0.4123, 0.125]], "relaxed_in": "r²SCAN", "starting_structure": "a measured one from the Crystallography Open Database"}, "values": {"r²SCAN_gap_without_the_coupling_eV": 1.79, "r²SCAN_gap_with_the_coupling_eV": 1.47, "valence_top_at": "Γ", "conduction_bottom_at": "Γ", "valence_spin_splitting_meV": 0, "valence_spin_splitting_coefficient_α_eV_Å": 0, "conduction_spin_splitting_meV": 0, "conduction_spin_splitting_coefficient_α_eV_Å": 0}, "ground_state": {"method": "r²SCAN", "program": "dft", "energy_above_hull_meV_per_atom": 0, "magnetic_order": "none"}, "notes_on_the_results": {"notes": ["Without the coupling, neither edge is a threefold level that lies clear of the other bands, so no split-off energy is given.", "The remaining notes are on the crystal's structure and ground state.", "Learned potentials relaxed some other structures of this formula and put them higher, and DFT didn't calculate them, so one may still be lower."]}, "run_times": {"this_property": ["r²SCAN+SOC single point with band energies (12 atoms, 36 k-points, with a search for the band edges over many further k-points): 13 s on 16 vCPUs (AMD EPYC)."]}}